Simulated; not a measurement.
{"formula": "K7Nb(SO4)6", "space_group": "R-3", "property": "orbital make-up of the electronic states", "method": {"name": "r²SCAN, with Löwdin's projections of the states", "program": "our DFT code", "known_error": "In our tests on 61 crystals, our DFT code and VASP agreed within 0.05 eV on a centre and 1 point on a share nine times in ten, but another choice of orbitals often changes a share by 10 to 60% of itself, and typically moves a centre by 0.1 eV, or by 0.3 for an early metal's d and 0.7 for a metal's p."}, "notes": ["Our DFT code projects the states on free atoms' orbitals, made orthogonal by Löwdin's method, and our own script averages over energy, so counts and shares are approximate.", "A shell's centre is the mean energy of the middle 80% of its filled states, over all its element's atoms, and its marks are the means around their 10% and 90% points. Its count includes its share of the bonds, so a formally empty shell has one too.", "What a shell has below the lowest energy that is counted, as in the 2s bands of N, O and F, is left out, so its count can be short.", "Energies are from the valence-band top, and states are counted down to −12 eV, or −17 for K 3p. A shell may have gaps between its marks, so its centre is a mean and needn't be a level. Weight in a distant band can pull a mark far out, and the centre too.", "The shares of the highest filled and the lowest empty state are means over any states that are degenerate with them. Those within 0.3 eV can differ, since a flatter band nearby can outweigh that state.", "The rest of the states lies in shells that aren't named, such as most elements' outer s, or in no orbital, as between the atoms. Most metals' empty p shells aren't projected on, so their neighbours' counts and shares take in part of that weight.", "The remaining notes are on the crystal's structure and ground state.", "In a wide-gap oxide of Ti, V, Nb, Ta, Mo or W, the gap in r²SCAN is typically 0 to 15% below the measured edge of absorption, by our tests."], "values": {"filled_shells": {"K 3p": {"electrons_per_atom": 6.0, "centre_eV": -10.72, "lower_mark_eV": -10.9, "upper_mark_eV": -10.6}, "Nb 4d": {"electrons_per_atom": 2.6, "centre_eV": -4.76, "lower_mark_eV": -9.4, "upper_mark_eV": -1.1}, "S 3p": {"electrons_per_atom": 1.2, "centre_eV": -5.72, "lower_mark_eV": -7.6, "upper_mark_eV": -3.3}, "O 2p": {"electrons_per_atom": 4.9, "centre_eV": -2.59, "lower_mark_eV": -6.5, "upper_mark_eV": -0.2}}, "shares_within_0.3_eV_of_the_valence_band_top_percent": {"O 2p": 99, "the rest": 1}, "shares_within_0.3_eV_of_the_conduction_band_bottom_percent": {"Nb 4d": 67, "O 2p": 24, "S 3p": 2, "the rest": 7}, "shares_of_the_highest_filled_state_percent": {"O 2p": 99, "the rest": 1}, "shares_of_the_lowest_empty_state_percent": {"Nb 4d": 67, "O 2p": 23, "S 3p": 2, "the rest": 8}}, "structure": {"cell": {"a": 15.263, "c": 9.234}, "sites": [["K", "3a", 0, 0, 0], ["K", "18f", 0.0497, 0.447, 0.7814], ["Nb", "3b", 0, 0, 0.5], ["S", "18f", 0.0333, 0.1914, 0.7249], ["O", "18f", -0.0042, 0.7385, 0.3347], ["O", "18f", 0.0114, 0.8473, 0.1325], ["O", "18f", 0.0149, 0.9026, 0.3775], ["O", "18f", 0.0887, 0.8579, 0.7235]], "relaxed_in": "r²SCAN", "starting_structure": "a measured one from the Crystallography Open Database"}, "ground_state": {"method": "r²SCAN", "program": "our DFT code", "energy_above_hull_meV_per_atom": 0, "magnetic_order": "none"}, "notes_on_the_results": {"notes": ["The highest energy at which K 3p holds most of the states is −10.62 eV, and the next band begins 1.15 eV above that."]}, "run_times": {"this_property": ["Our DFT code, r²SCAN single point with density of states (38 atoms, 4×4×4 k-mesh, 8×8×8 k-mesh for the density of states): 83 s on 16 vCPUs (AMD EPYC)."]}}